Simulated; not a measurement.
{"formula": "Tb3SbO7", "space_group": "Cmcm", "property": "orbital make-up of the electronic states", "method": {"name": "r²SCAN, with Löwdin's projections of the states", "program": "our DFT code", "known_error": "In our tests on 61 crystals, our DFT code and VASP agreed within 0.05 eV on a centre and 1 point on a share nine times in ten, but another choice of orbitals often changes a share by 10 to 60% of itself, and typically moves a centre by 0.1 eV, or by 0.3 for an early metal's d and 0.7 for a metal's p."}, "notes": ["Our DFT code projects the states on free atoms' orbitals, made orthogonal by Löwdin's method, and our own script averages over energy, so counts and shares are approximate.", "A shell's centre is the mean energy of the middle 80% of its filled states, over all its element's atoms, and its marks are the means around their 10% and 90% points. Its count includes its share of the bonds, so a formally empty shell has one too.", "What a shell has below the lowest energy that is counted, as in the 2s bands of N, O and F, is left out, so its count can be short.", "Energies are from the valence-band top, and states are counted down to −12 eV, or −17 for Sb 5s. A shell may have gaps between its marks, so its centre is a mean and needn't be a level. Weight in a distant band can pull a mark far out, and the centre too.", "The shares of the highest filled and the lowest empty state are means over any states that are degenerate with them. Those within 0.3 eV can differ, since a flatter band nearby can outweigh that state.", "The rest of the states lies in shells that aren't named, such as most elements' outer s, or in no orbital, as between the atoms. At the lowest empty state it is so large that the named shells are a poor description. Most metals' empty p shells aren't projected on, so their neighbours' counts and shares take in part of that weight.", "The d shell of Tb is wide enough to take in part of the neighbours' states, so its weight in the filled states can be too high.", "These states are calculated without spin–orbit coupling, which would split Sb 5p.", "The remaining notes are on the crystal's structure and ground state.", "Tb is calculated as trivalent, with its 4f electrons held in the core, so their moment and levels are left out. Its PAW file is pslibrary's, regenerated with an added f projector that was set by agreement with VASP.", "Tb's filled 4f level can really lie above the anions' bands, and narrow the gap greatly.", "The gap in r²SCAN is usually too narrow, unless a real 4f level lies inside it.", "The ground state's values with spin–orbit coupling are our DFT code's without it, plus the changes that VASP finds in r²SCAN, since our DFT code can't add it with our PAW files that hold 4f electrons in the core."], "caution": "The crystal's structure or ground state is in some doubt; see the notes after the results.", "structure": {"cell": {"a": 7.447, "b": 10.536, "c": 7.49}, "sites": [["Tb", "4a", 0, 0, 0], ["Tb", "8g", 0.2338, 0.2663, 0.25], ["Sb", "4b", 0, 0.5, 0], ["O", "4c", 0, 0.1365, 0.25], ["O", "4c", 0, 0.4324, 0.25], ["O", "4c", 0, 0.8701, 0.25], ["O", "16h", 0.1955, 0.3759, 0.5299]], "relaxed_in": "r²SCAN", "starting_structure": "a calculated one from the Materials Project"}, "values": {"filled_shells": {"Tb 5d": {"electrons_per_atom": 1.2, "centre_eV": -2.53, "lower_mark_eV": -4.4, "upper_mark_eV": -1.2}, "Sb 5s": {"electrons_per_atom": 0.7, "centre_eV": -8.0, "lower_mark_eV": -8.8, "upper_mark_eV": -5.4}, "Sb 5p": {"electrons_per_atom": 1.1, "centre_eV": -4.75, "lower_mark_eV": -6.5, "upper_mark_eV": -3.1}, "O 2p": {"electrons_per_atom": 5.0, "centre_eV": -2.18, "lower_mark_eV": -4.7, "upper_mark_eV": -0.7}}, "shares_within_0.3_eV_of_the_valence_band_top_percent": {"O 2p": 95, "Tb 5d": 2, "the rest": 3}, "shares_within_0.3_eV_of_the_conduction_band_bottom_percent": {"Sb 5s": 29, "O 2p": 25, "Tb 5d": 11, "the rest": 34}, "shares_of_the_highest_filled_state_percent": {"O 2p": 97, "Tb 5d": 1, "the rest": 2}, "shares_of_the_lowest_empty_state_percent": {"Sb 5s": 27, "O 2p": 22, "Tb 5d": 10, "the rest": 41}}, "ground_state": {"method": "r²SCAN", "program": "our DFT code", "energy_above_hull_meV_per_atom": 0, "magnetic_order_without_4f_moments": "none"}, "notes_on_the_results": {"notes": ["The remaining notes are on the crystal's structure and ground state.", "Learned potentials relaxed some other structures of this formula and put them higher, and DFT didn't calculate them, so one may still be lower."]}, "run_times": {"this_property": ["Our DFT code, r²SCAN single point with density of states (22 atoms, 4×4×4 k-mesh, 648-point k-mesh for the density of states): 31 s on 16 vCPUs (AMD EPYC)."]}}